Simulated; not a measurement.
{"formula": "CsFe2P6O18", "space_group": "C2/m", "property": "relaxed structure and formation energy", "method": {"name": "r²SCAN+U (U = 2.5 eV on Fe)", "program": "dft", "known_error": "On oxides and halides with a U in our tests, it missed measured formation enthalpies by 0.03 eV per atom and volumes by 1% on average. Its competing phases and elements may have used any of our builds. Put on one zero, their energies agreed within 0.13 meV per atom in nine of ten, but about one magnetic run in fifty ended in another state."}, "notes": ["A learned potential took the relaxation's first steps, and DFT finished it. No distortion of lower symmetry was looked for, except any that an order of spins or orbitals brings, so the crystal may be unstable against one.", "The hull is built from a list of measured and predicted phases of these elements, in the same method. Most of those were relaxed by a learned potential and then loosely by DFT, which in a few left the potential's cell as it was.", "The energies of the metals with a U, and of O₂, F₂ and Cl₂, each have a shift that is fitted to measured formation enthalpies.", "The states at the Fermi level are averaged over about 0.1 eV.", "A label such as P1 counts that element's sites, in the structure's order.", "The formation energy is relative to bcc Cs, Fe's fitted energy, black P (measured enthalpies usually start from red P or else from white P, which lies higher) and O₂'s fitted energy.", "r²SCAN+U can choose the wrong magnetic order, or give one to a crystal that really has none."], "caution": "Some of these results are doubtful; see the notes after them.", "structure": {"cell": {"a": 12.897, "b": 12.722, "c": 5.146, "beta": 111.23}, "sites": [["Cs", "2a", 0, 0, 0], ["Fe", "4f", 0.25, 0.25, 0.5], ["P", "4h", 0, 0.2515, 0.5], ["P", "8j", 0.165, 0.3822, 0.9299], ["O", "4i", 0.3688, 0, 0.1633], ["O", "8j", 0.0487, 0.3282, 0.76], ["O", "8j", 0.0919, 0.1911, 0.4578], ["O", "8j", 0.1859, 0.3704, 0.2324], ["O", "8j", 0.2466, 0.1526, 0.1751]], "relaxed_in": "r²SCAN+U (U = 2.5 eV on Fe)", "before_relaxation": {"source": "a guess, made by putting other elements into another crystal's structure, and relaxing or resizing it with learned potentials", "space_group": "C2/m", "cell": {"a": 13, "b": 12.879, "c": 5.194, "beta": 111.5}, "sites": [["Cs", "2a", 0, 0, 0], ["Fe", "4f", 0.25, 0.25, 0.5], ["P", "4h", 0, 0.258, 0.5], ["P", "8j", 0.1681, 0.3821, 0.9279], ["O", "4i", 0.3594, 0, 0.1427], ["O", "8j", 0.0498, 0.3347, 0.755], ["O", "8j", 0.0902, 0.1986, 0.454], ["O", "8j", 0.1913, 0.3644, 0.2266], ["O", "8j", 0.2479, 0.1522, 0.1883]]}}, "values": {"formation_energy_eV_per_atom": -2.347, "energy_above_hull_meV_per_atom": 0, "band_gap_eV": 0.0, "states_at_fermi_level_per_eV_per_atom": 0.41, "unenhanced_sommerfeld_coefficient_mJ_per_K2_per_mol_of_atoms": 0.98, "density_g_per_cm3": 3.03, "volume_Å3_per_atom": 14.57, "magnetic_order": "antiferromagnetic", "kind_of_order_is_decided_in_this_method": true, "net_moment_μB_per_formula_unit": 0.0, "dimensions_of_bonding": 3, "is_polar": false, "nearest_neighbours_Å": {"P–O": 1.49, "Fe–O": 2.02, "Cs–O": 3.29}, "neighbours": {"Cs": "8 O (4 at 3.29 and 4 at 3.55 Å) [4 more O at 4.18 Å]", "Fe": "6 O (2 at 2.02, 2 at 2.07 and 2 at 2.11 Å) [FeO₆ octahedron, angles 87 to 93°]", "P1 and P2": "4 O at 1.49 to 1.59 Å", "O1 and O2": "2 P at 1.59 Å (137 to 142° apart)", "O3 and O5": "1 P at 1.49 Å, 1 Fe at 2.07 to 2.11 Å (P–O–Fe 126 to 132°) and 1 Cs at 3.29 to 3.55 Å", "O4": "1 P at 1.49 Å and 1 Fe at 2.02 Å (P–O–Fe 132°)"}, "lowest_mixture_of_other_formulas": [{"formula": "CsFeP4O12", "space_group": "P2_1", "share_of_atoms": 0.667, "formation_energy_eV_per_atom": -2.373, "structure_is_by_analogy": true}, {"formula": "FeP2O6", "space_group": "C2/c", "share_of_atoms": 0.333, "formation_energy_eV_per_atom": -2.291, "structure_is_from": "the Materials Project"}], "energy_above_that_mixture_meV_per_atom": -1}, "notes_on_the_results": {"notes": ["Through its 6 O, Fe shares corners with 6 P. Through its 4 O, each P shares corners with 2 Fe and 2 P (P–O–P 137 to 142°). That count leaves out Cs.", "Another structure of this formula, one built by analogy with a form of CsMn₂P₆O₁₈, in space group P-1, lies 3 meV per atom below the crystal, which counts as a tie, and has nearly the same volume.", "Occupations of the d shells' natural orbitals, out of 1 for each spin, with U = 2.5 eV on Fe: Fe, majority 1.00 × 3, 0.99 × 2 and minority 0.53, 0.16, 0.12, 0.05 × 2.", "The electrons with a U may settle in several states, and this is the lowest that a search found in this cell.", "Any gap is under 0.05 eV. Its Fermi level lies less than 0.1 eV above a gap of about 2.3 eV, with 2 electrons between them for every 54 atoms, and less than 0.1 eV below a gap of about 2.0 eV, with 2 holes between them for every 54 atoms. A functional without exact exchange, or a high symmetry, can spread out a carrier that the real crystal traps.", "The crystal comes out as a metal with its U, which suits insulators: a U favours moments, and an order of charges or orbitals that would open a gap can be missed."]}, "run_times": {"relaxation_and_ground_state": ["The learned potential PET-OMat, first guess at the structure, which DFT may not use (27 atoms): 12 s on 4 vCPUs (AMD EPYC).", "r²SCAN+U single point, 22 runs: from 10 s (54 atoms, 9 k-points, spin-polarised, light settings) to 1.9 min (54 atoms, 128 k-points, spin-polarised) on 16 vCPUs, summing to 14 min.", "r²SCAN+U single point (27 atoms, 24 k-points, spin-polarised): 40 s on 4 vCPUs (Intel Xeon).", "r²SCAN+U search for the lowest filling of the orbitals (27 atoms, 12 k-points, spin-polarised, light settings): 12 min on 4 vCPUs (Intel Xeon).", "r²SCAN+U search for the lowest filling of the orbitals (54 atoms, 9 k-points, spin-polarised, light settings): 19 s on 16 vCPUs (Intel Xeon).", "r²SCAN+U relaxation (27 atoms, 96 k-points, spin-polarised, 8 steps): 98 s on 16 vCPUs (Intel Xeon).", "r²SCAN+U single point with band energies (54 atoms, 128 k-points, bands at 108 k-points, spin-polarised): 3.1 min on 16 vCPUs (Intel Xeon).", "Together these used 6.0 vCPU-hours."]}}